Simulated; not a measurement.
{"formula": "HfTiCu4Al2", "space_group": "P4/mmm", "property": "plasma frequency and Fermi velocity", "method": {"name": "r²SCAN", "program": "The DFT code and BoltzTraP2 26.3.1", "known_error": "In our tests on 28 metals, its plasma frequencies missed the measured ones by 13% in the median and were mostly too high, most of all in the magnets Fe and FeSn, at 1.7 and 2.6 times the measured."}, "notes": ["BoltzTraP2 interpolated the bands from 2783 irreducible k-points. The sums over the Fermi surface are at 300 K, without spin–orbit coupling. The plasma frequency is Drude's, unscreened. All electrons are taken to have one mean free path λ, which isn't calculated. Correlations that make electrons heavier are left out."], "values": {"plasma_frequency_eV": 4.98, "rms_fermi_velocity_1e5_m_per_s": 6.2, "resistivity_times_mean_free_path_1e-16_ohm_m2": 12.6, "lowest_plasma_frequency_eV": 4.88, "highest_plasma_frequency_eV": 5.16, "resistivity_times_mean_free_path_along_best_axis_1e-16_ohm_m2": 11.7, "resistivity_times_mean_free_path_along_worst_axis_1e-16_ohm_m2": 13.1}, "structure": {"cell": {"a": 4.294, "c": 6.075}, "sites": [["Hf", "1a", 0, 0, 0], ["Ti", "1d", 0.5, 0.5, 0.5], ["Cu", "4i", 0, 0.5, 0.2626], ["Al", "1b", 0, 0, 0.5], ["Al", "1c", 0.5, 0.5, 0]], "relaxed_in": "r²SCAN", "starting_structure": "a calculated one from the Open Quantum Materials Database"}, "ground_state": {"method": "r²SCAN", "program": "dft", "energy_above_hull_meV_per_atom": 14, "magnetic_order": "none"}, "notes_on_the_results": {"notes": ["The plasma frequency is 4.88 eV in the ab plane and 5.16 along c, with a root mean square of 4.98. On their own k-mesh, these sums have 0.35 states per eV and atom at the Fermi level.", "The resistivity times λ is 13.1 × 10⁻¹⁶ Ω m² in the ab plane and 11.7 along c, with a harmonic mean of 12.6."]}, "run_times": {"this_property": ["r²SCAN single point with band energies, 2 runs (8 atoms, 392 k-points): 14 s (bands at 75 k-points) and 15 s (bands at 180 k-points) on 4 vCPUs (AMD EPYC).", "r²SCAN single point with band energies, 9 runs (8 atoms, 392 k-points): from 9 s (bands at 432 k-points) to 18 s (bands at 1,088 k-points) on 16 vCPUs (AMD EPYC), summing to 1.8 min.", "BoltzTraP2, band interpolation and Boltzmann transport, 5 runs (8 atoms, 4 bands): from 5 s (180 irreducible k-points) to 81 s (2,783 irreducible k-points) on 4 vCPUs (AMD EPYC), summing to 1.9 min.", "Together these used 39 vCPU-minutes."]}}